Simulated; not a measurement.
{"formula": "PrScSi", "space_group": "I4/mmm", "property": "magnetic ground state among collinear orders", "method": {"name": "r²SCAN", "program": "our DFT code", "known_error": "On metals with no moment on V to Ni or in an f shell in our tests, it told rightly whether a magnet has a net moment or is an antiferromagnet in 4 of 7, gave moments to 7 of 18 that have no magnetic order, and made weak magnets' moments several times too large. Its competing phases and elements may have used one too. Put on one zero, their energies agreed within 0.13 meV per atom in nine of ten, but about one magnetic run in fifty ended in another state."}, "notes": ["The moments are spins alone, and a site's is that within a sphere whose radius is about 0.4 of its atom's shortest bond.", "The polarisation is averaged over about 0.1 eV.", "Pr is calculated as trivalent, with its 4f electrons held in the core, so their moment and levels are left out. Its PAW file is pslibrary's, regenerated with an added f projector that was set by agreement with VASP.", "r²SCAN can give a metal moments that are too large, or that the real one lacks, and can choose the wrong order."], "caution": "Some of these results are doubtful; see the notes after them.", "structure": {"cell": {"a": 4.317, "c": 16.047}, "sites": [["Pr", "4e", 0, 0, 0.1773], ["Sc", "4c", 0, 0.5, 0], ["Si", "4e", 0, 0, 0.3803]], "relaxed_in": "r²SCAN", "starting_structure": "a calculated one from the Materials Project"}, "values": {"magnetic_order_without_4f_moments": "ferromagnetic", "kind_of_order_is_decided_in_this_method": true, "net_moment_without_4f_moments_μB_per_formula_unit": 1.0, "magnetisation_without_4f_moments_T": 0.16, "site_moments_without_4f_moments_μB": {"Pr": 0.25, "Sc": 0.23, "Si": -0.05}, "spin_polarisation_at_fermi_level_percent_without_4f_moments": 47, "list_of_orders": [{"order": "parallel spins", "energy_meV_per_magnetic_atom": 0}, {"order": "spins opposed in all of the Pr–Pr pairs at 5.69 Å (no moment on Sc)", "energy_meV_per_magnetic_atom": 13.3}, {"order": "no moments", "energy_meV_per_magnetic_atom": 44}]}, "ground_state": {"method": "r²SCAN", "program": "our DFT code", "energy_above_hull_meV_per_atom": 0}, "notes_on_the_results": {"notes": ["By their coarse meshes of k-points, the list's energies can be several meV off.", "Its only moments lie outside the 4f shells of Pr. The real crystal's order would be set by the 4f moments, which are left out.", "This is the lowest state found from 11 collinear starts. The list's distances and energies, per Pr or Sc atom, are from rougher runs with fewer k-points, on the structure relaxed from parallel spins. With the two compared states relaxed and with the full k-points, the best other state lies 12.2 meV per Pr or Sc atom higher."]}}